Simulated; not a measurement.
{"formula": "La2Ag2Ti3O10", "space_group": "I4/mmm", "property": "infrared spectrum", "method": {"name": "r²SCAN, from the harmonic vibrations at Γ and the Born charges", "program": "dft", "known_error": "In our tests of r²SCAN on 200 measured infrared and Raman lines of 41 crystals, half of the frequencies were within 1.6% and nine in ten within 7%, soft ones worst, but no intensity was compared with a measurement."}, "notes": ["By symmetry, the optical modes are 6A1g + B1g + 7Eg, seen in Raman spectra alone; 7A2u + 9Eu, seen in infrared spectra alone; and 2B2u, seen in neither.", "Only a few kinds of bond are examined in naming a mode's motion, so it may also stretch others.", "The lines are at their harmonic, transverse frequencies. Stability away from Γ wasn't calculated. Intensities are areas, averaged over directions and for a mole of the formula as it's written. A relative one has the largest as 100, and is null where symmetry forbids the line. Brackets give the direction of the field that is absorbed. Only the main shares of the kinetic energy are given.", "The remaining notes are on the crystal's structure and ground state.", "r²SCAN puts Cu's and Ag's filled d levels too high, so such a compound's gap is typically 0.8 to 1.5 eV too narrow, and can close."], "caution": "Some of these results are doubtful; see the notes after them.", "structure": {"cell": {"a": 3.837, "c": 28.823}, "sites": [["Ag", "4e", 0, 0, 0.2869], ["La", "4e", 0, 0, 0.4253], ["Ti", "2a", 0, 0, 0], ["Ti", "4e", 0, 0, 0.1474], ["O", "4c", 0, 0.5, 0], ["O", "4e", 0, 0, 0.067], ["O", "4e", 0, 0, 0.2081], ["O", "8g", 0, 0.5, 0.1322]], "relaxed_in": "r²SCAN", "starting_structure": "a measured one from the Crystallography Open Database"}, "values": {"infrared_active_lines": 16, "strongest_line_cm-1": 232, "its_intensity_km_per_mol": 4999, "total_intensity_km_per_mol": 25027, "highest_polar_longitudinal_frequency_cm-1": 863, "lines": [{"frequency_cm-1": 12, "symmetry": "Eu (⊥ c)", "relative_intensity": 3, "raman_active": false, "kinetic_energy": "Ag 72%"}, {"frequency_cm-1": 31, "symmetry": "Eg", "relative_intensity": null, "raman_active": true, "kinetic_energy": "Ag 89%"}, {"frequency_cm-1": 63, "symmetry": "Eg", "relative_intensity": null, "raman_active": true, "kinetic_energy": "La 72%"}, {"frequency_cm-1": 71, "symmetry": "Eu (⊥ c)", "relative_intensity": 80, "raman_active": false, "kinetic_energy": "O 66%, La 32%"}, {"frequency_cm-1": 82, "symmetry": "A1g", "relative_intensity": null, "raman_active": true, "kinetic_energy": "Ag 77%"}, {"frequency_cm-1": 96, "symmetry": "A2u (∥ c)", "relative_intensity": 5, "raman_active": false, "kinetic_energy": "Ag 64%, O 17%"}, {"frequency_cm-1": 121, "symmetry": "Eu (⊥ c)", "relative_intensity": 2, "raman_active": false, "kinetic_energy": "O 61%, Ti 31%"}, {"frequency_cm-1": 125, "symmetry": "A1g", "relative_intensity": null, "raman_active": true, "kinetic_energy": "La 59%, Ag 19%"}, {"frequency_cm-1": 135, "symmetry": "Eg", "relative_intensity": null, "raman_active": true, "kinetic_energy": "O 45%, Ti 34%, La 20%"}, {"frequency_cm-1": 179, "symmetry": "Eu (⊥ c)", "relative_intensity": 20, "raman_active": false, "kinetic_energy": "Ti 55%, O 44%"}, {"frequency_cm-1": 180, "symmetry": "A2u (∥ c)", "relative_intensity": 9, "raman_active": false, "kinetic_energy": "La 44%, O 30%, Ti 24%"}, {"frequency_cm-1": 191, "symmetry": "Eu (⊥ c)", "relative_intensity": 8, "raman_active": false, "kinetic_energy": "O 57%, Ti 33%"}, {"frequency_cm-1": 197, "symmetry": "Eg", "relative_intensity": null, "raman_active": true, "kinetic_energy": "O 82%"}, {"frequency_cm-1": 216, "symmetry": "B2u", "relative_intensity": null, "raman_active": false, "kinetic_energy": "O 100%"}, {"frequency_cm-1": 219, "symmetry": "A2u (∥ c)", "relative_intensity": 2, "raman_active": false, "kinetic_energy": "Ti 53%, O 34%"}, {"frequency_cm-1": 226, "symmetry": "A1g", "relative_intensity": null, "raman_active": true, "kinetic_energy": "Ti 46%, La 30%, O 19%"}, {"frequency_cm-1": 232, "symmetry": "Eu (⊥ c)", "relative_intensity": 100, "raman_active": false, "kinetic_energy": "O 65%, Ti 34%"}, {"frequency_cm-1": 262, "symmetry": "Eg", "relative_intensity": null, "raman_active": true, "kinetic_energy": "O 64%, Ti 36%", "motion": "stretches Ti–O"}, {"frequency_cm-1": 273, "symmetry": "Eu (⊥ c)", "relative_intensity": 60, "raman_active": false, "kinetic_energy": "O 81%, Ti 18%"}, {"frequency_cm-1": 296, "symmetry": "B1g", "relative_intensity": null, "raman_active": true, "kinetic_energy": "O 100%"}, {"frequency_cm-1": 300, "symmetry": "B2u", "relative_intensity": null, "raman_active": false, "kinetic_energy": "O 100%"}, {"frequency_cm-1": 301, "symmetry": "Eg", "relative_intensity": null, "raman_active": true, "kinetic_energy": "O 99%"}, {"frequency_cm-1": 403, "symmetry": "A2u (∥ c)", "relative_intensity": 71, "raman_active": false, "kinetic_energy": "O 53%, Ti 46%"}, {"frequency_cm-1": 470, "symmetry": "A2u (∥ c)", "relative_intensity": 4, "raman_active": false, "kinetic_energy": "O 85%"}, {"frequency_cm-1": 503, "symmetry": "A1g", "relative_intensity": null, "raman_active": true, "kinetic_energy": "O 87%"}, {"frequency_cm-1": 557, "symmetry": "Eu (⊥ c)", "relative_intensity": 30, "raman_active": false, "kinetic_energy": "O 98%", "motion": "stretches Ti–O"}, {"frequency_cm-1": 559, "symmetry": "Eg", "relative_intensity": null, "raman_active": true, "kinetic_energy": "O 98%", "motion": "stretches Ti–O"}, {"frequency_cm-1": 582, "symmetry": "A2u (∥ c)", "relative_intensity": 41, "raman_active": false, "kinetic_energy": "O 84%, Ti 16%", "motion": "stretches Ti–O"}, {"frequency_cm-1": 608, "symmetry": "Eu (⊥ c)", "relative_intensity": 51, "raman_active": false, "kinetic_energy": "O 98%", "motion": "stretches Ti–O"}, {"frequency_cm-1": 660, "symmetry": "A1g", "relative_intensity": null, "raman_active": true, "kinetic_energy": "O 98%", "motion": "stretches Ti–O"}, {"frequency_cm-1": 823, "symmetry": "A2u (∥ c)", "relative_intensity": 15, "raman_active": false, "kinetic_energy": "O 77%, Ti 23%", "motion": "stretches Ti–O"}, {"frequency_cm-1": 866, "symmetry": "A1g", "relative_intensity": null, "raman_active": true, "kinetic_energy": "O 75%, Ti 25%", "motion": "stretches Ti–O"}]}, "ground_state": {"method": "r²SCAN", "program": "dft", "energy_above_hull_meV_per_atom": 38, "magnetic_order": "none"}, "notes_on_the_results": {"notes": ["The Born charges, as means over directions and each element's atoms, are 1.45 for Ag, 4.31 for La, 5.78 for Ti and −2.89 for O. A line's dipole needn't follow from the mean Born charges, since their principal values run from −5.44 to −1.48 for O.", "The polar mode at 12 cm⁻¹ is so soft that a small error in the forces would move it far.", "The lowest vibration at Γ, at 12 cm⁻¹, is too near zero to tell whether the crystal would distort."]}, "run_times": {"this_property": ["r²SCAN DFPT Γ-point phonons, permittivity and Born charges with their ground state (17 atoms, 81 k-points, further k-points of its own for the field's response): 53 s on 16 vCPUs (AMD EPYC).", "r²SCAN DFPT Γ-point phonons with their ground state (17 atoms, 256 k-points): 92 s on 16 vCPUs (AMD EPYC).", "Together these used 39 vCPU-minutes."]}}